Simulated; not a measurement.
{"material": "amorphous Zr₆₀Sr₄₀ oxide", "nominal_atomic_percent": {"O": 61.54, "Sr": 15.38, "Zr": 23.08}, "how_its_cells_were_made": "The learned potential PET-MAD-S 1.6 cooled 6 melts of about 100 atoms (starting temperature 3700 to 4200 K) at 82 to 93 K/ps, with its pressure corrected to DFT's, to 45% of their starting temperature, and then to 300 K in a few ps. VASP, in r²SCAN+rVV10 without spin, then relaxed each glass's atoms and volume at 0 K. Springs kept the hot anions from pairing. So fast a quench leaves more disorder than a real glass has, and the composition may really crystallise or unmix.", "cells": 6, "density": {"method": "The volume that VASP's r²SCAN+rVV10 gave after the learned potential's quench.", "known_error": "It was 4% from the measured density (root mean square) in 45 oxide glasses and dense films.", "g_per_cm3": 4.97}, "thermal_conductivity": {"method": "Calculated by the harmonic theory of Allen and Feldman, in r²SCAN+rVV10 without spin, by our plane-wave PAW DFT code. That relaxed each cell's atoms again at its volume, to 0.003 eV/Å, and found its force constants by perturbation theory, at 500 eV and Γ. They were interpolated to 4×4×4 wavevectors, with the long-ranged forces of the Born charges. A mode's diffusivity sums its couplings to the others by the heat flux, and we gave that sum's delta function a Gaussian's standard deviation of 0.96 to 0.99 meV, which is four spacings of the lower half of the modes. The modes have Bose–Einstein statistics, and the structure is frozen at every temperature. Anharmonicity, the long free paths of sound waves, any electrons' heat and a film's interfaces are left out.", "known_error": "It usually reads low, and it failed its check on films. For about 55 bulk oxide glasses at room temperature, it gave a median 0.8 of the measured value, and 0.65 to 1.1 for eight in ten. About a quarter of those were measured as diffusivities, which we multiplied by our own heat capacities. For 19 oxide and nitride films the median was 0.8 too, but that range was 0.5 to 1.6, and it predicted the changes between one laboratory's films no better than assuming none. In–Zn and In–Ga–Zn oxides read 0.45 to 0.75, and no oxide of Hf or Zr could be checked. Other temperatures are nearly unchecked, and the cold values can be much lower still, as Si₃N₄'s was at 100 K.", "numerical_tests": "In tests on three to fourteen oxide cells each, other k-points, a higher cutoff or HSE06 moved the value at 300 K by under 2%. Twice the atoms moved Al₂O₃'s by 2%, and SiO₂'s by −1 ± 8%. VASP's force constants, with our own sum, agreed within 3% in two cells.", "cautions": ["Some of these results are doubtful; see the notes after them."], "at_300_k_w_per_m_k": 0.793, "its_standard_error_over_the_cells": 0.01, "by_cell_at_300_k_w_per_m_k": {"1": 0.801, "2": 0.854, "3": 0.806, "4": 0.769, "5": 0.764, "6": 0.762}, "thermal_diffusivity_at_300_k_mm2_per_s": 0.356, "by_temperature_w_per_m_k": {"100 K": 0.432, "150 K": 0.579, "200 K": 0.679, "250 K": 0.747, "300 K": 0.793, "400 K": 0.848, "500 K": 0.878, "600 K": 0.896}, "notes_on_the_results": {"cautions": ["In cell 6, some interpolated modes away from Γ are imaginary, and are left out."]}}, "minimum_thermal_conductivity": {"method": "Cahill and Pohl's formula, for comparison, with the speeds of sound from Voigt's averages of VASP's r²SCAN+rVV10 elastic constants. For those a learned potential proposed how the ions follow a strain.", "known_error": "For about 75 oxides and nitrides, the value at 300 K was a median 1.0 times the measured one, and 0.7 to 1.6 for eight in ten. Such cells' Young's moduli average about a fifth under the measured ones, so the speeds are probably a tenth low.", "longitudinal_and_transverse_speeds_km_per_s": [5.2, 2.71], "at_300_k_w_per_m_k": 0.88, "at_high_temperature_w_per_m_k": 0.98}, "thermodynamics": {"method": "Our harmonic sums over the same r²SCAN+rVV10 modes of our DFT code, at constant volume.", "known_error": "They weren't checked against measurements. They leave out anharmonicity, expansion, the glass transition and the configurational entropy.", "heat_capacity_j_per_g_k": {"100 K": 0.201, "150 K": 0.295, "200 K": 0.365, "250 K": 0.413, "300 K": 0.448, "400 K": 0.49, "500 K": 0.513, "600 K": 0.527}, "vibrational_entropy_at_300_k_j_per_k_and_mole_of_atoms": 22.1, "zero_point_energy_mev_per_atom": 60.3}, "vibrations": {"method": "Our sums over the same harmonic r²SCAN+rVV10 modes and Allen–Feldman diffusivities of our DFT code, with the cells pooled. A participation ratio is 1 where all atoms share a mode's energy equally.", "known_error": "They weren't checked against measurements. In four cells of various glasses, VASP's wavenumbers agreed within about 5 cm⁻¹ (root mean square). So small a cell describes the lowest band poorly, and overstates a localised mode's participation ratio.", "columns": ["per cent of the modes", "their mean diffusivity in mm²/s", "per cent of the conductivity at 300 K", "their mean participation ratio at Γ", "per cent of the infrared intensity at Γ, by the Born charges of every cell"], "by_wavenumber_per_cm": {"0 to 50": [2.0, 0.849, 6.1, 0.17, 0.3], "50 to 100": [8.6, 0.537, 16.1, 0.26, 1.2], "100 to 150": [11.5, 0.45, 17.6, 0.31, 2.3], "150 to 200": [10.3, 0.391, 13.4, 0.38, 4.5], "200 to 250": [9.3, 0.312, 9.3, 0.42, 6.8], "250 to 300": [8.9, 0.277, 7.5, 0.41, 11.1], "300 to 350": [8.3, 0.283, 6.8, 0.37, 16.7], "350 to 400": [7.5, 0.281, 5.7, 0.34, 13.3], "400 to 450": [7.1, 0.274, 4.9, 0.31, 10.4], "450 to 500": [6.6, 0.265, 4.1, 0.27, 11.4], "500 to 550": [5.7, 0.274, 3.3, 0.27, 9.4], "550 to 600": [4.4, 0.25, 2.1, 0.25, 6.4], "600 to 650": [2.2, 0.238, 0.9, 0.24, 1.9], "650 to 700": [2.9, 0.238, 1.1, 0.22, 2.0], "700 to 750": [2.8, 0.185, 0.7, 0.16, 1.4], "750 to 800": [1.6, 0.097, 0.2, 0.08, 0.8], "800 to 850": [0.1, 0.061, 0.0, 0.03, 0.1]}}, "dielectric_response": {"method": "Perturbation theory in r²SCAN+rVV10 by our DFT code, on a shifted 2×2×2 mesh, with the ions' part from the harmonic modes at Γ. One soft mode can dominate that part in a cell, so these are medians over every cell.", "known_error": "These weren't themselves checked against measurements. In 356 oxide cells both constants were a median 2% above those of a method in VASP, whose static constant erred by about 25% against measured oxides. That one was 1.6 to 1.8 times too high for five of nine films with much La or Zr, and only 0.4 to 0.6 of the four highest measured constants, those of Nb₂O₅, SrTa₂O₆, LaLuO₃ and a bismuth borate.", "electronic_dielectric_constant": 3.9, "static_dielectric_constant": 20.3, "mean_born_charges_e": {"O": -2.43, "Sr": 2.54, "Zr": 4.79}}, "run_times": ["r²SCAN+rVV10 relaxation, perturbation theory with a field and Allen–Feldman sums in our DFT code, 6 runs (99 to 101 atoms): 400 to 706 s each on 16 vCPUs (AMD EPYC)."]}